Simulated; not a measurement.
{"formula": "Sr2PtO3", "space_group": "Immm", "property": "large polarons", "method": {"name": "r²SCAN, by Fröhlich's model and Feynman's solution of it, from the band masses, the Born charges and the vibrations at Γ", "program": "dft", "known_error": "In our tests on six simple semiconductors and halides, the electrons' coupling lay within 20% of the value that follows from measurements in five (listed by Devreese, arXiv:cond-mat/0004497) and was half of it in CuCl (whose measured phonon we took from memory), and holes, edges of d or f bands and compounds of Pb, Bi or Po weren't tested."}, "notes": ["Spin–orbit coupling is left out. Where an edge is made of the levels of Pt, other than s levels, it can change that carrier's mass severalfold, and the other values change with the mass.", "Masses are in electron masses, at the polar phonons' energy from each band edge, and α is the Fröhlich coupling. The model leaves out short-range forces, which can trap a carrier whatever its α.", "Here k is in the reciprocal vectors of the cell that is given."], "caution": "Some of these results are doubtful; see the notes after them.", "structure": {"cell": {"a": 3.579, "b": 4.001, "c": 12.78}, "sites": [["Sr", "4i", 0, 0, 0.3532], ["Pt", "2a", 0, 0, 0], ["O", "2d", 0.5, 0, 0.5], ["O", "4i", 0, 0, 0.1611]], "relaxed_in": "r²SCAN", "starting_structure": "a calculated one, made by putting other elements into a structure from the Materials Project or the Crystallography Open Database and relaxing it with the learned potential PET-OMat"}, "values": {"electron_frohlich_coupling": null, "electron_polaron_binding_meV": null, "electron_polaron_mass_m_e": null, "hole_frohlich_coupling": null, "hole_polaron_binding_meV": null, "hole_polaron_mass_m_e": null, "mean_longitudinal_polar_phonon_meV": null}, "ground_state": {"method": "r²SCAN", "program": "dft", "energy_above_hull_meV_per_atom": 22, "magnetic_order": "none"}, "notes_on_the_results": {"notes": ["A vibration at Γ is imaginary, at 172i cm⁻¹, so the crystal would distort. That vibration's kinetic energy is 71% O and 22% Pt.", "ε∞ is 5.07. What follows is for the undistorted crystal, and leaves out any vibration that stays imaginary with the long wave's own field. By the others, 1/ε∞ − 1/ε₀, as a mean over directions, is 0.124. The longitudinal polar modes that screen most lie between 21 and 90 meV. One mean stands for them only roughly. Of all this, only ε∞ counts as a value.", "Electrons, at Γ: the conductivity mass is 0.36, and α uses ⟨√m⟩² = 1.0. Summed over the polar modes, α is 2.20, and with a mean phonon of 47 meV the length √(ħ/2mω) is 9.0 Å. The polaron is bound by 106 meV, and its mass is 0.79. With the band's anisotropy, the coupling is taken to add to the polaron's mass as α = 3.58 would in a round band. By direction and band, the masses run from about 0.14 to 42 or more, so one mass stands for them only roughly. None of these numbers for the electrons counts as a value, since the crystal would distort, and since in r²SCAN another valley at the zone-boundary point k = (0, 0, 1), or a flat stretch of the band, lies within 0.05 eV of their edge, and the model leaves that out.", "Holes, at the zone-boundary point k = (0.5, 0.5, 0): the conductivity mass is 1.3, and α uses ⟨√m⟩² = 2.4. Summed over the polar modes, α is 3.40, and with a mean phonon of 47 meV the length √(ħ/2mω) is 5.8 Å. The polaron is bound by 167 meV, and its mass is 3.6. With the band's anisotropy, the coupling is taken to add to the polaron's mass as α = 4.24 would in a round band. By direction and band, the masses run from about 0.71 to 19 or more, so one mass stands for them only roughly. So heavy a carrier, with so short a length, may really be a small polaron, which this model doesn't describe. None of these numbers for the holes counts as a value, since the crystal would distort, and since in r²SCAN another valley at the zone-boundary point k = (0, 0.5, 0.5), or a flat stretch of the band, lies within 0.05 eV of their edge, and the model leaves that out.", "With so narrow a calculated gap, ε∞ and a light band's mass can be far off, and the polarons' values with them.", "The remaining notes are on the crystal's structure and ground state.", "The crystal's relaxation began in space group Imm2 with 6 atoms in the primitive cell, and ended within 0.03 Å of the higher symmetry of space group Immm.", "In our tests on compounds of Rh, Ir, Pd, Pt or Au with oxygen or a halogen, so narrow a gap in r²SCAN was typically 45 to 65% narrower than HSE06's, which may itself be too wide."]}, "run_times": {"this_property": ["r²SCAN DFPT Γ-point phonons, permittivity and Born charges with their ground state (6 atoms, 243 k-points, further k-points of its own for the field's response): 88 s on 16 vCPUs (Intel Xeon).", "r²SCAN single point with band energies, 7 runs (6 atoms, 243 k-points): from 10 s (bands at 4 k-points) to 16 s (bands at 91 k-points) on 4 vCPUs (Intel Xeon), summing to 85 s.", "Together these used 29 vCPU-minutes."]}}